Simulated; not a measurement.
{"formula": "Ba3GeN", "space_group": "C2/m", "property": "spin–orbit splittings at the band edges", "method": {"name": "r²SCAN with spin–orbit coupling", "program": "dft", "known_error": "In our tests on 11 semiconductors with no atom heavier than tellurium, r²SCAN's split-off energies were typically 5% under the measured ones (in Carrier and Wei, arXiv:cond-mat/0403409), while its gaps are usually too narrow, and its spin splittings have had only one test against measurement (Sakano et al., arXiv:1205.3005)."}, "notes": ["The bands, and so the gap, were made self-consistent with spin–orbit coupling, with no atom moved.", "The crystal has an inversion, which with time reversal keeps every level twofold, so no band's spins are split.", "Coordinates of k are in the reciprocal axes of the conventional cell."], "caution": "The crystal's structure or ground state is in some doubt; see the notes after the results.", "structure": {"cell": {"a": 7.248, "b": 12.422, "c": 7.729, "beta": 108.89}, "sites": [["Ba", "4i", 0.0616, 0, 0.7952], ["Ba", "8j", 0.1486, 0.2943, 0.7689], ["Ge", "4i", 0.3669, 0, 0.5761], ["N", "4g", 0, 0.1686, 0]], "relaxed_in": "r²SCAN+rVV10", "starting_structure": "a calculated one from the Alexandria database"}, "values": {"r²SCAN_gap_without_the_coupling_eV": 0.31, "r²SCAN_gap_with_the_coupling_eV": 0.31, "valence_top_at": "near k = (0.6, 0.02, −0.6)", "conduction_bottom_at": "near k = (0.12, 0, −0.06)", "valence_spin_splitting_meV": 0, "valence_spin_splitting_coefficient_α_eV_Å": 0, "conduction_spin_splitting_meV": 0, "conduction_spin_splitting_coefficient_α_eV_Å": 0}, "ground_state": {"method": "r²SCAN+rVV10", "program": "dft", "energy_above_hull_meV_per_atom": 72, "magnetic_order": "none"}, "notes_on_the_results": {"notes": ["Without the coupling, neither edge is a threefold level that lies clear of the other bands, so no split-off energy is given.", "The remaining notes are on the crystal's structure and ground state.", "In r²SCAN+rVV10, a gap as narrow as this crystal's is often half the real one, or less."]}, "run_times": {"this_property": ["r²SCAN single point, 2 runs (10 atoms): 7 s (30 k-points) and 13 s (135 k-points) on 4 vCPUs (AMD EPYC).", "r²SCAN single point with band energies (10 atoms, 84 k-points, bands at 136 k-points): 14 s on 16 vCPUs (AMD EPYC).", "r²SCAN single point with band energies, 2 runs (10 atoms, 84 k-points): 15 s (bands at 29 k-points) and 19 s (bands at 30 k-points) on 4 vCPUs (AMD EPYC).", "r²SCAN+SOC single point with band energies (10 atoms, 48 k-points, with a search for the band edges over many further k-points): 18 s on 16 vCPUs (AMD EPYC).", "Together these used 12 vCPU-minutes."]}}